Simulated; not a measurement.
{"formula": "C14H10Li2O6", "space_group": "P2_1/c", "property": "effective masses", "method": {"name": "r²SCAN+rVV10 without spin–orbit coupling or phonons, as the bare bands' conductivity masses, averaged over each edge's carriers at 300 K", "program": "The DFT code and BoltzTraP2 26.3.1", "known_error": "We have no test on bands as narrow as its holes', whose masses depend strongly on the functional, and whose real carriers often hop as small polarons, while in our tests the electrons' masses of 12 semiconductors were 8% off HSE06's."}, "notes": ["A carrier's mass is the harmonic mean over directions.", "The distance to the next band is the least at one k-point, among the states within 0.1 eV of the edge.", "Values are capped at 50 mₑ. A heavier mass is only rough, and the interpolation's noise can make it far too light.", "Coordinates of k are in the reciprocal axes of the conventional cell.", "The remaining notes are on the crystal's structure and ground state.", "The gap in r²SCAN+rVV10 is typically 20 to 30% too narrow, by our tests."], "values": {"electron_mass_mₑ": 2.9, "electron_masses_by_direction_mₑ": {"along b": 1.1, "at 3° from c": 9.5, "at 3° from the normal to the bc plane": 30}, "electron_density_of_states_mass_mₑ": 4.8, "effective_density_of_conduction_states_at_300_K_per_cm3": 2.7e+20, "conduction_bottom_at": "zone-boundary point k = (0.5, 0, 0)", "distance_to_the_next_conduction_band_eV": 0.0, "hole_mass_mₑ": 5.9, "hole_masses_by_direction_mₑ": {"along b": 2.8, "along c": 7.3, "normal to the bc plane": "over 50"}, "hole_density_of_states_mass_mₑ": 9.8, "effective_density_of_valence_states_at_300_K_per_cm3": 7.7e+20, "valence_top_at": "near k = (0.45, 0.22, −0.02)", "distance_to_the_next_valence_band_eV": 0.0}, "structure": {"cell": {"a": 8.031, "b": 5.059, "c": 14.655, "beta": 95.41}, "sites": [["Li", "4e", 0.007, 0.0421, 0.091], ["H", "4e", 0.0126, 0.1022, 0.3369], ["H", "4e", 0.0761, 0.7283, 0.7433], ["H", "4e", 0.2297, 0.0767, 0.5972], ["H", "4e", 0.2855, 0.1697, 0.288], ["H", "4e", 0.4071, 0.7208, 0.1974], ["C", "4e", 0.2838, 0.6663, 0.8779], ["C", "4e", 0.3206, 0.0295, 0.9959], ["C", "4e", 0.3635, 0.1069, 0.6053], ["C", "4e", 0.3644, 0.0362, 0.331], ["C", "4e", 0.3886, 0.6625, 0.4372], ["C", "4e", 0.4351, 0.1953, 0.0567], ["C", "4e", 0.4647, 0.5639, 0.161], ["O", "4e", 0.0537, 0.7365, 0.6767], ["O", "4e", 0.1226, 0.6878, 0.8645], ["O", "4e", 0.1663, 0.0596, 0.9991]], "relaxed_in": "r²SCAN+rVV10", "starting_structure": "a measured one from the Crystallography Open Database"}, "ground_state": {"method": "r²SCAN+rVV10", "program": "dft", "energy_above_hull_meV_per_atom": 166, "magnetic_order": "none"}, "notes_on_the_results": {"notes": ["Holes, whose edge lies at a point near k = (0.45, 0.22, −0.02): 2.76 mₑ along b, 7.34 along c and 140 normal to the bc plane, with a harmonic mean of 5.93. Their density-of-states mass, with all bands and valleys, is 9.82 mₑ. At the edge's own wavevector, the next band lies 0.08 eV lower. Among the states within 0.1 eV of the edge, that vertical distance falls to zero."]}, "run_times": {"this_property": ["r²SCAN+rVV10 single point with band energies, 6 runs (64 atoms, 18 k-points): from 8 s (bands at 1 k-point) to 80 s (bands at 320 k-points) on 16 vCPUs (AMD EPYC), summing to 5.0 min.", "BoltzTraP2, band interpolation and Boltzmann transport (64 atoms, 6 bands, 432 irreducible k-points): 4 s on 4 vCPUs (Intel Xeon).", "Together these used 81 vCPU-minutes."]}}